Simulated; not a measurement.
{"formula": "IrCuIn4", "space_group": "I4/mcm", "property": "optical response and colour of a metal", "method": {"name": "r²SCAN", "program": "dft", "known_error": "In our tests on 21 metals, its reflectance near 633 nm missed the measured one by 4 percentage points in the median, but by 19 to 28 in copper, TiN and AuAl₂, and in an earlier test by 38 in VN."}, "notes": ["The spectrum is that of independent particles, without local fields or spin–orbit coupling. The free electrons' damping isn't calculated, but taken as 0.1 eV. The transitions between bands are smeared by 0.1 eV, and their lifetimes, which would smooth peaks and dips, are left out.", "A reflectance is a flat surface's at normal incidence, and the colour is that of its mirror reflection in daylight. They and ε are means over polarisations. The film is free-standing and has that mean ε, and the sunlight is AM1.5G. The sphere is far smaller than the wavelength, and a value for a range is a mean over photon energy. The dip is the lowest clear local minimum from 390 to 750 nm, and its place is only rough.", "The lowest plasmon is taken as the first energy at which ε₁ rises through zero with an ε₂ under 2, or under 5 if that zero is sharp. The strongest peak of energy loss can lie far higher. Over 8 eV ε₁ often grazes zero, so the plasmon can be many eV wide, and another zero could have counted. Its energy hasn't been tested against measurement."], "values": {"unscreened_plasma_energy_of_free_electrons_eV": 5.0, "least_unscreened_plasma_energy_over_polarisations_eV": 4.38, "polarisation_of_plasmon_and_onset": "across c", "lowest_plasmon_eV": 12.44, "interband_onset_eV": null, "reflectance_percent": {"450 nm": 46, "550 nm": 52, "633 nm": 60, "650 nm": 60}, "permittivity_at_633_nm": {"ε1": -6.9, "ε2": 13}, "dip_in_reflectance": {"wavelength_nm": 490, "reflectance_percent": 45}, "interband_ε2": {"0.5 eV": 99, "0.75 eV": 59, "1 eV": 34, "1.25 eV": 26, "1.5 eV": 18, "2 eV": 13, "3 eV": 17, "5 eV": 7.4}, "plasmonic_quality_−ε1/ε2_at_633_nm": 0.52, "colour_CIELAB": {"L*": 78, "a*": 7, "b*": 7, "C*": 9}, "sunlight_absorbed_by_an_opaque_piece_percent": 35, "daylight_through_a_10_nm_film_percent": 35, "width_of_hyperbolic_range_eV": 0.0, "absorption_of_a_small_sphere_in_water_um2_per_um3": {"400 to 700 nm": 17, "700 to 1350 nm": 4.8}, "mean_interband_ε2_from_800_to_2500_nm": 42}, "structure": {"cell": {"a": 6.595, "c": 11.045}, "sites": [["Ir", "4a", 0, 0, 0.25], ["Cu", "4c", 0, 0, 0], ["In", "16l", 0.1658, 0.6658, 0.1321]], "relaxed_in": "r²SCAN", "starting_structure": "a calculated one from the Alexandria database"}, "ground_state": {"method": "r²SCAN", "program": "dft", "energy_above_hull_meV_per_atom": 59, "magnetic_order": "none"}, "notes_on_the_results": {"notes": ["The free electrons' plasma energy is 5.00 eV (5.3 across c and 4.4 along c). The plasmon is given for light polarised across c, where the crystal conducts best. That polarisation's ε₁ first rises through zero at 2.55 eV, but with an ε₂ of 11 that is too damped to count as a plasmon. The lowest zero that is sharp, or has little loss, is the plasmon at 12.44 eV.", "Up to 8 eV, the mean ε₂ of the transitions between bands has a local peak of 17 at 3.1 eV. For light polarised across c, the ε₂ of the transitions between bands is already over 1 at 0.3 eV, the lowest energy that is looked at, so no onset is given. A clear window, in which it stays under 1 just above the plasmon, is looked for only where the plasmon lies under 5 eV.", "At 633 nm, by axis, ε is −12 + 14i across c and 2.3 + 13i along c. Depending on the polarisation, it reflects 68% across c and 43% along c, a contrast of 25 points.", "Between 0.5 and 5 eV, a small sphere of it in water absorbs with its most prominent peak at 2.34 eV, where its cross-section for each volume is 22 μm² per μm³ and ε is −3.2 + 9.5i for the polarisation that absorbs most. By 5 eV that cross-section has risen further, to 73. The sphere's plasmon needs ε₁ near −3.5 and a small ε₂.", "From 1.88 eV to 2.55 eV, ε₁ is negative for one polarisation and positive for another, and that is the widest of several such stretches. But to count as hyperbolic it has to be larger in size than ε₂ in both, and no such range is 0.05 eV wide. Within that stretch it comes nearest at 2.34 eV, where ε is −3.2 + 9.5i across c and 4.8 + 15i along c."]}, "run_times": {"this_property": ["r²SCAN single point with independent-particle optics (12 atoms, 245 k-points, 170 bands, k·p interpolation between the k-points): 3.3 min on 4 vCPUs (Intel Xeon)."]}}